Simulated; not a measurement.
{"formula": "Hf3TiC4", "space_group": "Cmmm", "property": "Bader charges", "method": {"name": "r²SCAN, with Bader's analysis of the density", "program": "our DFT code", "known_error": "In our tests on over 100 crystals, our DFT code's and VASP's mean charges of an element differed by 0.01 e in the median, and by about 0.3 e at most, in perchlorates, where our DFT code's match a calculation with all the electrons."}, "notes": ["A Bader charge is not an oxidation state: in a salt it's usually smaller, and in an alloy it also counts how the atoms share the space.", "Our own script averages the atoms' charges, and gives any maximum of the density on a bond between two like atoms of a non-metal or metalloid to those atoms.", "Electrons between the atoms, as in an electride, count as an atom's unless the density has a maximum there.", "The values leave out spin–orbit coupling."], "structure": {"cell": {"a": 6.461, "b": 9.138, "c": 3.235}, "sites": [["Hf", "2a", 0, 0, 0], ["Hf", "4f", 0.25, 0.25, 0.5], ["Ti", "2b", 0.5, 0, 0], ["C", "4h", 0.2571, 0, 0.5], ["C", "4i", 0, 0.2535, 0]], "relaxed_in": "r²SCAN", "starting_structure": "a calculated one from the Alexandria database"}, "values": {"mean_charges_e": {"Hf": 2.05, "Ti": 1.81, "C": -1.99}, "mean_basin_volumes_Å3": {"Hf": 10.9, "Ti": 8.4, "C": 13.6}}, "ground_state": {"method": "r²SCAN", "program": "our DFT code", "energy_above_hull_meV_per_atom": 39, "magnetic_order": "none"}, "run_times": {"this_property": ["Our DFT code, r²SCAN single point with Bader charges (8 atoms, 960 k-points): 17 s on 4 vCPUs (AMD EPYC)."]}}